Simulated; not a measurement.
{"formula": "TiS3", "space_group": "P2_1/m", "property": "refractive index and optical absorption", "method": {"name": "r²SCAN+rVV10 by independent particles, moved to HSE06's gap, without excitons, local fields, phonons or spin–orbit coupling", "program": "dft", "known_error": "In our tests on 54 crystals with direct gaps over 1.2 eV, it missed the refractive index measured below the gap by 3% on average, while Abbe numbers were about a quarter too high, and absorption near the edge was often only half the measured."}, "notes": ["The onsets share the error of HSE06's gap. In our tests on 150 semiconductors to which it gave 1 to 4 eV, HSE06 missed the measured gap by 0.3 eV on average, and was up to about 1 eV too narrow in ionic ones.", "Coordinates of k are in the reciprocal axes of the conventional cell."], "caution": "Some of these results are doubtful; see the notes after them.", "values": {"refractive_index_at_long_wavelengths": 3.1, "electronic_permittivity": 9.67, "refractive_index_at_589_nm": 3.16, "refractive_index_at_589_nm_by_polarisation": {"along b": 2.59, "nearly perpendicular to the ab plane": 3.35, "at 3° from a": 3.52}, "birefringence_at_long_wavelengths": 0.439, "birefringence_at_589_nm": 0.924, "abbe_number": null, "onset_of_direct_absorption_at_1_per_μm_eV": 1.64, "onset_above_band_gap_eV": 0.55, "onset_of_direct_absorption_at_10_per_μm_eV": 1.85, "direct_absorption_at_589_nm_per_μm": 11, "efficiency_of_an_ideal_solar_cell_0.5_μm_thick_by_direct_absorption_percent": 18.7}, "structure": {"cell": {"a": 4.996, "b": 3.402, "c": 8.818, "beta": 97.44}, "sites": [["Ti", "2e", 0.2155, 0.25, 0.3476], ["S", "2e", 0.0293, 0.25, 0.822], ["S", "2e", 0.6227, 0.25, 0.8254], ["S", "2e", 0.7381, 0.25, 0.4498]], "relaxed_in": "r²SCAN+rVV10", "starting_structure": "a measured one from the Crystallography Open Database"}, "measured": ["The measured optical gap is 1.07 eV, at an unstated temperature, from the photocurrent's spectrum, on interconnected ribbons, taken here to be of the form with space group P2_1/m (Molina-Mendoza et al., arXiv:1509.05577, 2015).", "A measured optical gap includes the effect of vibrations, which usually narrow it, by as much as 1 eV in the widest gaps. The exciton's binding lowers it too, and only some calculations include that. It can lie above a calculated one where the gap is indirect or forbidden, or where it is read from a Tauc plot, which depends on the kind of transition that is assumed."], "ground_state": {"method": "r²SCAN+rVV10", "program": "dft", "energy_above_hull_meV_per_atom": 0, "magnetic_order": "none"}, "notes_on_the_results": {"notes": ["Every transition is moved up by 0.60 eV, which makes the least direct gap 1.11 eV, as in HSE06. The band gap in HSE06 is 1.08 eV, and without phonons nothing is absorbed between the two.", "The transition across r²SCAN+rVV10's least direct gap, at the zone-boundary point k = (0, 0, 0.5), is forbidden or nearly so: its Kane energy 2|p|²/m is under 0.01 eV. The first transition at that point whose mean Kane energy is 1 eV or more lies 0.80 eV higher.", "Direct absorption that is under 1 per μm, but can still matter in a thick piece, begins at the least direct gap of 1.11 eV.", "Some polarisation reaches 1 per μm at 1.62 eV, and at 1.96 eV all of them do, a spread of 0.34 eV.", "Up to 8 eV, the mean ε₂, smoothed, has peaks of 4.5 at 1.9 eV, 15 at 4.2 eV and 10 at 5.5 eV.", "Light of 589 nm lies above the direct gap, so the index there is the real part of a complex one, which we haven't tested and which can change fast with the wavelength. The mean index doesn't rise from 656 nm to 486, where it is 3.65 and 3.40, so it has no Abbe number.", "The mean indices, the absorption, its onsets and the efficiency are from n and k averaged over the three principal polarisations, whose permittivities are the eigenvalues of the complex tensor. The electronic permittivity is the mean of those eigenvalues in the static limit, and so needn't be the mean index squared. At 589 nm the three polarisations have indices of 2.59, 3.35 and 3.52, and coefficients 4πk/λ of 23, 5.0 and 4.5 per μm. The onsets that are given for single polarisations are for linear ones, which needn't be these. Where the polarisations differ much, a real film or powder can be far from their mean, depending on its grains' size and orientation.", "Sunlight (AM1.5G) offers 44.5 mA/cm² above the band gap of 1.08 eV, of which a film 500 nm thick on a mirror, with no reflection at its front, absorbs 26.2. With only the radiative loss of a perfect absorber with that gap, a film's efficiency would be 18.7%. That is as uncertain as the absorption near the edge.", "The shift exceeds the gap that it corrects, so the strength of the absorption near the edge is uncertain. Local fields would lower the index and the absorption most for light polarised perpendicular to its layers. In our tests on four layered semiconductors, that index less the one within the layers was 0.2 to 0.6 too high, so a large birefringence may be half the real one, and a small one many times too small or of the wrong sign.", "The remaining notes are on the crystal's structure and ground state.", "Learned potentials relaxed some other structures of this formula and put them higher, and DFT didn't calculate them, so one may still be lower.", "In r²SCAN+rVV10, a gap as narrow as this crystal's is often half the real one, or less."]}, "run_times": {"this_property": ["HSE06 single point with band energies (8 atoms, 120 k-points, bands at 2 k-points): 42 s on 16 vCPUs (AMD EPYC).", "r²SCAN+rVV10 single point with independent-particle optics, 2 runs (8 atoms, 210 k-points): 20 s (1 k-point for the optics, 22 empty bands) and 9.4 min (40 empty bands) on 4 vCPUs.", "Together these used 50 vCPU-minutes."]}}